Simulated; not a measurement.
{"material": "amorphous La₀.₆Hf₀.₄O₁.₇ on InAlAs₂", "family": "amorphous insulators on silicon, germanium and other cubic channels", "design": {"channel": "InAlAs2", "host": "La", "guest": "Hf", "share": 0.4, "nitrogen": 0}, "what": "band alignment of amorphous La₀.₆Hf₀.₄O₁.₇ and InAlAs₂(001), as the mean of 10 stacks", "method": "A stack is periodic, with two abrupt interfaces on InAlAs₂(001), and has no native oxide, interlayer, hydrogen or fixed charge. Both of the channel's faces end in Al and In. The insulator has just enough extra anions to take the electrons of the faces' cut bonds. The channel is an unstrained, ordered cell of eight atoms, and not a random alloy. The insulator was melted and quenched between the faces by the learned potential PET-MAD, with every mass set to 25 u, under restraints that keep the channel whole, its back bonds free of anions, the anions apart and the film unpolarised. Then r²SCAN relaxed it for up to about eight steps at one k-point, with the channel's inner planes held, and lined up the two sides by the potentials at their atoms. The insulator's edges are medians over 6 cells of the glass alone, which PET-MAD quenched and r²SCAN relaxed. They are from PBE0 with 1/ε∞ of exact exchange, in one snapshot of PET-MAD's zero-point and 300 K vibrations. The channel's edges are HSE06's at r²SCAN's lattice, with the valence edge raised as spin–orbit coupling raises r²SCAN's. The code is our DFT code, but for the channel's lattice and spin–orbit shift and the glass's ε∞, which are VASP's. The optical permittivity is from r²SCAN in VASP.", "check_against_measurements": {"summary": "This method failed its check, against internal photoemission from one group on 12 channels and photoemission from seven groups on silicon. Between channels, a change in the insulator's conduction edge over the channel's valence edge was 0.68 eV off (root mean square), where 0.5 was allowed and predicting no change gives 0.70. A change of insulator was 0.69 eV off for electrons, against 0.64, and 0.87 for holes, against 0.92. Without silica, both were about twice as far off as predicting no change. Against internal photoemission, the conduction edges of insulators other than silica lay 0.5 eV too low on silicon, on average, and 0.5 eV too high on germanium. Barriers for holes were 0.7 eV too high on average, and Al₂O₃'s and HfO₂'s on silicon 0.9 to 2.3 eV too high. Nine of the alloy channels weren't compared, SiGe among them. The channel's gap, which the barrier for electrons subtracts, is unchecked, as are the density, the permittivity and the bonds.", "properties": {}}, "caveats": ["The potential feels no long-range field, and it sets where the ions near the interface end up, and so the interface's dipole. Melting eight pairs again in r²SCAN moved their mean barriers by up to 0.7 eV, and the standard errors leave that out.", "A stack has a gap if r²SCAN gives it over 0.3 eV at its one k-point. The others are averaged in, and the mean is unsound if they are the majority.", "By our own rule, a cell is partly crystallised if its cations' strongest Bragg peak is over half a perfect crystal's. Glassy ones have 0.15 to 0.4 of it, and some lie between.", "The hybrid's gaps of these glasses can miss those of real films by about 2 eV either way. Silica's is 9.9 eV against a measured 8.9 (Afanas'ev and Stesmans, 2000)."], "percent_of_stacks_with_a_gap": 100.0, "channel_gap_ev": 1.361, "values": {"electron_barrier_ev": 2.003, "hole_barrier_ev": 2.304, "insulator_gap_ev": 5.669, "density_g_cm3": 7.207, "optical_permittivity": 4.134}, "standard_errors_of_sampling": {"electron_barrier_ev": 0.068, "hole_barrier_ev": 0.057, "insulator_gap_ev": 0.035, "density_g_cm3": 0.036, "optical_permittivity": 0.012}, "standard_deviation_between_stacks_ev": 0.148, "with_the_glass_edges_from": {"r2scan": {"electron_barrier_ev": 1.425, "hole_barrier_ev": 1.399}, "hse06": {"electron_barrier_ev": 1.794, "hole_barrier_ev": 2.079}, "dielectric_dependent_pbe0_at_rest": {"electron_barrier_ev": 2.125, "hole_barrier_ev": 2.428}}, "partly_crystallised_but_counted_with_the_rest": {"stacks": "0 of 10", "cells_of_the_glass": "1 of 6"}, "definitions": "The barrier for holes is the channel's valence edge less the insulator's, and that for electrons is the insulator's conduction edge less the channel's. By our own rule, the glass's valence edge passes over one filled level for every 20 anions, which in oxides usually puts it 0.2 to 0.7 eV under the highest, and with nitrogen can put it further. Its conduction edge passes over up to as many empty levels that are spread over fewer than ten atoms.", "run_times": ["r²SCAN and HSE06 on the channel's crystal in our DFT code (8 atoms): 322 s on 16 vCPUs (Intel Xeon).", "melt, quench and vibrations of the glass with PET-MAD, 6 runs (100 atoms): 1,805 to 3,463 s each on 4 vCPUs (AMD EPYC).", "r²SCAN relaxation of the glass in our DFT code, 6 runs (100 atoms): 272 to 474 s each on 16 vCPUs (AMD EPYC, Intel Xeon).", "levels of the glass in our DFT code, once with HSE06 and twice with dielectric-dependent PBE0, 6 runs (100 atoms): 453 to 999 s each on 16 vCPUs (AMD EPYC, Intel Xeon).", "melt and quench of the insulator on the channel with PET-MAD, 10 runs (235 atoms): 519 to 1,931 s each on 16 vCPUs (AMD EPYC, Intel Xeon).", "r²SCAN relaxation of the stack in our DFT code, 10 runs (235 atoms): 306 to 987 s each on 16 vCPUs (AMD EPYC, Intel Xeon)."]}